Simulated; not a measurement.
{"formula": "Tl2ZrI4Br2", "space_group": "C2/m", "property": "electric field gradients and quadrupole couplings", "method": {"name": "r²SCAN+rVV10", "program": "dft", "known_error": "In our tests on 74 crystals, 83 quadrupole couplings of various elements lay typically 10% from the measured ones, and within 25% four times in five, though small ones can be far off."}, "notes": ["The gradients are for atoms at rest. Vzz is the tensor's principal value of largest size. A coupling is the size of eQVzz/h, for the isotope's tabulated quadrupole moment Q (Stone, IAEA, INDC(NDS)-0833, 2021).", "Spin–orbit coupling is left out, which can move the gradients at and beside Tl and I. In our tests it moved some heavy elements' by next to nothing, and Bi's in Bi₂Se₃ by over half.", "We haven't compared a gradient at Tl with measurement, so the known error doesn't cover it.", "The remaining notes are on the crystal's structure and ground state.", "The gap of a halide in r²SCAN+rVV10 is typically 25 to 35% too narrow, by our tests.", "With spin–orbit coupling a gap in r²SCAN+rVV10 is usually too narrow, so it needn't be nearer the real one than the gap without."], "caution": "Some of these results are doubtful; see the notes after them.", "values": {"sites": {"Tl": {"Vzz_1e21_V_per_m2": -4.55, "asymmetry": 0.18}, "Zr": {"Vzz_1e21_V_per_m2": -5.51, "asymmetry": 0.14, "isotope": "91Zr", "quadrupole_coupling_size_MHz": 23.5, "highest_NQR_line_MHz": 7.01}, "I": {"Vzz_1e21_V_per_m2": 13.7, "asymmetry": 0.81, "isotope": "127I", "quadrupole_coupling_size_MHz": 228, "highest_NQR_line_MHz": 62.3}, "Br": {"Vzz_1e21_V_per_m2": 8.73, "asymmetry": 0.12, "Vzz_axis": "towards a neighbouring Zr", "isotope": "79Br", "quadrupole_coupling_size_MHz": 65.1, "highest_NQR_line_MHz": 32.6}}}, "structure": {"cell": {"a": 13.064, "b": 8.004, "c": 8.041, "beta": 128.29}, "sites": [["Tl", "4i", 0.2462, 0, 0.7563], ["Zr", "2a", 0, 0, 0], ["I", "8j", 0.0422, 0.2516, 0.2907], ["Br", "4i", 0.2474, 0, 0.1778]], "relaxed_in": "r²SCAN+rVV10", "starting_structure": "a calculated one from the Alexandria database"}, "ground_state": {"method": "r²SCAN+rVV10", "program": "dft", "energy_above_hull_meV_per_atom": 15, "magnetic_order": "none"}, "notes_on_the_results": {"notes": ["By Löwdin's projections, Br's p orbital along the axis of Vzz holds 1.73 electrons, and the two across it 1.82 each on average. These counts move charge from anions to cations, so they compare only between sites with like neighbours, and to about 0.03 electron. In our tests an imbalance of under 0.2 electron followed the gradient poorly.", "Where the asymmetry is near 1, Vzz's sign and axis say little."]}, "run_times": {"this_property": ["r²SCAN+rVV10 single point with electric field gradients (9 atoms, 5×5×5 k-mesh): 36 s on 4 vCPUs (Intel Xeon).", "r²SCAN+rVV10 single point (9 atoms, 5×5×5 k-mesh): 50 s on 4 vCPUs (Intel Xeon).", "Together these used 5.7 vCPU-minutes."]}}